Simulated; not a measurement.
{"formula": "CuAl2", "space_group": "I4/mcm", "property": "a first look at the mean thermal expansion and, from orthorhombic up, each axis's", "method": {"name": "quasi-harmonic phonons in a learned potential, starting from the crystal as relaxed in r²SCAN", "program": "the learned potential PET-OMat", "settings": {"potential": "PET-OMat"}, "run_in": "PET-OMat", "by_quantity": ["bulk modulus: PET-OMat, Reuss's bound at 300 K, on a structure that the potential relaxed and DFT didn't", "Grüneisen parameter: PET-OMat, quasi-harmonic to first order, on a structure that the potential relaxed and DFT didn't, at 300 K", "heat capacity: PET-OMat, quasi-harmonic to first order, at constant pressure, on a structure that the potential relaxed and DFT didn't, at 300 K", "linear thermal expansion: PET-OMat, quasi-harmonic to first order, on a structure that the potential relaxed and DFT didn't, at 300 K; a mean over directions"], "in_general": "The potential, not DFT, relaxes the crystal, whose phonons are calculated with it pulled and pushed. Grüneisen's relation gives the expansion, at the volume of 0 K. A potential's phonons can change erratically with strain. Which axis expands most is often wrong. The potential gives the forces and stresses. Our own scripts relax the crystal and take its compliance and force constants by finite differences, phonopy interpolates those, and the scripts sum over the modes.", "caveats": ["This first-order formula was chosen here over the full quasi-harmonic one because it matched measured expansions better, and this crystal may have been among those compared."]}, "caution": "Some of these results are doubtful; see the notes after them.", "values": {"mean_linear_thermal_expansion_at_300_K_by_a_learned_potential_in_10⁻⁶/K": 18.0, "mean_linear_thermal_expansion_from_300_to_1000_K_by_a_learned_potential_in_10⁻⁶/K": null, "mean_Grüneisen_parameter_at_300_K_by_a_learned_potential": 1.95, "thermal_pressure_coefficient_at_300_K_by_a_learned_potential_in_MPa/K": 5.02, "Reuss_bulk_modulus_at_300_K_by_a_learned_potential_in_GPa": "91.2 (and 94.1 at 0 K without vibrations)", "heat_capacity_at_constant_pressure_at_300_K_by_a_learned_potential_in_J/(K·mol_of_atoms)": 24.0, "thermal_expansion_along_a_at_300_K_by_a_learned_potential_in_10⁻⁶/K": 12.0, "thermal_expansion_along_b_at_300_K_by_a_learned_potential_in_10⁻⁶/K": 12.0, "thermal_expansion_along_c_at_300_K_by_a_learned_potential_in_10⁻⁶/K": 30.1}, "structure": {"cell": {"a": 5.997, "c": 4.805}, "sites": [["Cu", "4a", 0, 0, 0.25], ["Al", "8h", 0.1594, 0.6594, 0]], "relaxed_in": "r²SCAN", "starting_structure": "a measured one from the Crystallography Open Database"}, "notes_on_the_results": {"notes": ["Thermal expansion, quasi-harmonic to first order, in the learned potential PET-OMat, which learned PBE. The potential itself relaxed the crystal, to 14.88 Å³ per atom, and every value here is for that structure, which DFT didn't relax. The phonons are on a dense mesh, with the crystal pulled and pushed a little. The axes are those of its cell in I4/mcm, with a = 6.04 and c = 4.89 Å. The values along them are very unsure: the length of our pulls alone can part two equivalent directions by 10 × 10⁻⁶/K, as it did when hcp Zr was treated as orthorhombic. It leaves out electrons, spins, defects, melting and other changes of phase, and any anharmonicity beyond the modes' shift with strain.", "At 300 K the mean linear coefficient is 18.0 × 10⁻⁶/K: 12.0 across c and 30.1 along c. The mean coefficient is 11.2 at 100 K, 16.6 at 200 K, 18.6 at 400 K and 18.9 at 500 K. By 700 K its length along an axis has changed by over 1.7%, beyond which this first-order theory isn't trusted. At face value, and if the crystal stays solid, it gives an average of 19.0 from 300 to 1000 K, which isn't counted as a result. The modes and the stiffness are kept as at 0 K, so a real crystal's coefficient usually rises further when hot.", "At 300 K the coefficient is the mean Grüneisen parameter, 1.95, times the heat capacity, 2.58 J/(K cm³), over three times the bulk modulus, 92.9 GPa by Reuss's bound, all at the volume that zero-point motion gives at 0 K. The first two multiply to the thermal pressure coefficient, by which the pressure rises at fixed volume: 5.02 MPa/K.", "The lowest third of the modes, at 99 cm⁻¹ on average and with 54% of their kinetic energy on Cu, have a Grüneisen parameter of 1.68, and add 5.4 × 10⁻⁶/K to the mean coefficient. For the middle third (182 cm⁻¹, 73% on Al) those are 2.06 and 6.4, and for the highest (255 cm⁻¹, 81% on Al) 2.12 and 6.2.", "If the cell were held, the thermal pressure would grow by 4.61 across c and 5.76 along c, in MPa/K. The compliances that turn that into strain, at the volume of 0 K, are S₁₁ + S₁₂ = 6.72, S₁₃ = −3.30 and S₃₃ = 10.5 per TPa.", "Zero-point motion changes the static crystal's volume by +0.77%, and warming to 300 K by a further +1.10%. That takes the bulk modulus from the static crystal's 94.1 GPa to 91.2. The heat capacity at 300 K is 23.3 J/(K·mol of atoms) at constant volume, and 24.0 at constant pressure."], "on_the_method": {"caveats": ["The phonons are on a dense mesh, with the crystal pulled and pushed a little. The axes are those of its cell in I4/mcm, with a = 6.04 and c = 4.89 Å. The values along them are very unsure: the length of our pulls alone can part two equivalent directions by 10 × 10⁻⁶/K, as it did when hcp Zr was treated as orthorhombic. It leaves out electrons, spins, defects, melting and other changes of phase, and any anharmonicity beyond the modes' shift with strain."]}}, "run_times": {"this_calculation": ["The learned potential PET-OMat, relaxation (6 atoms): 6 s on 4 vCPUs (AMD EPYC).", "The learned potential PET-OMat, relaxation, and quasi-harmonic phonons in supercells (6-atom unit cell): 42 s on 4 vCPUs (AMD EPYC).", "Together these used 3.2 vCPU-minutes."]}}